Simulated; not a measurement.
{"formula": "Cu4TiS4", "space_group": "I-42m", "property": "relaxed structure and formation energy", "method": {"name": "r²SCAN", "program": "dft", "known_error": "On compounds other than oxides and halides in our tests, it missed measured formation enthalpies by 0.06 eV per atom and volumes by 1.6% on average. Its competing phases and elements may have used any of our builds. Put on one zero, their energies agreed within 0.13 meV per atom in nine of ten, but about one magnetic run in fifty ended in another state."}, "notes": ["A learned potential took the relaxation's first steps, and DFT finished it. No distortion of lower symmetry was looked for, except any that an order of spins or orbitals brings, so the crystal may be unstable against one.", "The hull is built from a list of measured and predicted phases of these elements, in the same method. Most of those were relaxed by a learned potential and then loosely by DFT, which in a few left the potential's cell as it was.", "In our tests the cohesive energies of 22 transition metals missed by 0.4 eV per atom on average, and a compound carries its elements' errors in proportion.", "A label such as Cu1 counts that element's sites, in the structure's order.", "The formation energy is relative to fcc Cu, ω-Ti (lower in r²SCAN than its usual form) and orthorhombic S₈.", "Our list of phases has no other structure of this formula, so none was compared.", "r²SCAN puts Cu's and Ag's filled d levels too high, so such a compound's gap is typically 0.6 to 1.1 eV too narrow, and can close."], "structure": {"cell": {"a": 5.414, "c": 10.552}, "sites": [["Cu", "4c", 0, 0.5, 0], ["Cu", "4e", 0, 0, 0.2585], ["Ti", "2a", 0, 0, 0], ["S", "8i", 0.2442, 0.2442, 0.1253]], "relaxed_in": "r²SCAN", "before_relaxation": {"source": "a calculated one from the Materials Project", "space_group": "I-42m", "cell": {"a": 5.409, "c": 10.548}, "sites": [["Cu", "4c", 0, 0.5, 0], ["Cu", "4e", 0, 0, 0.2581], ["Ti", "2a", 0, 0, 0], ["S", "8i", 0.2444, 0.2444, 0.1255]]}}, "values": {"formation_energy_eV_per_atom": -0.729, "energy_above_hull_meV_per_atom": 0, "cohesive_energy_eV_per_atom": 4.29, "band_gap_eV": 1.6, "gap_is_direct": false, "least_direct_gap_eV": 1.88, "density_g_per_cm3": 4.62, "volume_Å3_per_atom": 17.18, "magnetic_order": "none", "dimensions_of_bonding": 3, "is_polar": false, "nearest_neighbours_Å": {"Ti–S": 2.29, "Cu–S": 2.31}, "neighbours": {"Cu1": "4 S at 2.33 Å and 2 Ti at 2.71 Å [CuS₄ tetrahedron]", "Cu2": "4 S (2 at 2.31 and 2 at 2.34 Å) and 1 Ti at 2.73 Å [CuS₄ tetrahedron, angles 106 to 116°]", "Ti": "4 S at 2.29 Å and 6 Cu (4 at 2.71 and 2 at 2.73 Å) [TiS₄ tetrahedron]", "S": "1 Ti at 2.29 Å and 4 Cu (1 at 2.31, 2 at 2.33 and 1 at 2.34 Å)"}, "shortest_distances_of_other_pairs_Å": {"Cu–Cu": 3.72}, "lowest_mixture_of_other_formulas": [{"formula": "Cu2TiS3", "space_group": "C2/m", "share_of_atoms": 0.667, "formation_energy_eV_per_atom": -0.906, "structure_is_by_analogy": true}, {"formula": "Cu3S2", "space_group": "P-42_1m", "share_of_atoms": 0.278, "formation_energy_eV_per_atom": -0.267, "structure_is_by_analogy": true}, {"formula": "Cu", "share_of_atoms": 0.056}], "energy_above_that_mixture_meV_per_atom": -51}, "notes_on_the_results": {"notes": ["Through its 4 S, Cu1 shares edges with 2 Ti, and corners with 12 Cu (Cu–S–Cu 107 to 111°). Through its 4 S, Cu2 shares an edge with 1 Ti, and corners with 12 Cu (Cu–S–Cu 107 to 111°) and 2 Ti. Through its 4 S, Ti shares edges with 6 Cu, and corners with 4 Cu.", "The relaxed crystal is itself among the listed phases, one from the Materials Project, and the Materials Project or the COD lists a sample in its space group.", "No moments survive from a start with parallel spins.", "The band gap is indirect, from a point near k = (0.43, 0.43, 0) to a point near k = (0.23, 0.16, 1). The least direct gap lies at a point near k = (0.29, 0.14, 1). Here k is in the reciprocal axes of the conventional cell."]}, "run_times": {"relaxation_and_ground_state": ["r²SCAN single point, 2 runs (9 atoms): 10 s (75 k-points, spin-polarised) and 12 s (245 k-points) on 4 vCPUs (AMD EPYC).", "r²SCAN relaxation (9 atoms, 75 k-points, 5 steps): 9 s on 4 vCPUs (AMD EPYC).", "r²SCAN single point with band energies, 2 runs (9 atoms, 75 k-points): 9 s (bands at 63 k-points) and 10 s (bands at 25 k-points) on 4 vCPUs (AMD EPYC).", "Together these used 3.3 vCPU-minutes."]}}